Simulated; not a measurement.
{"formula": "Zn3O(SO4)2", "space_group": "P2_1/m", "property": "point defect", "of": {"defect": "Mg on Zn's site", "site": ["Zn", "2e", 0.1662, 0.25, 0.7778]}, "method": {"name": "HSE06 supercell at one k-point, with the atoms held where r²SCAN left them after a search in PBEsol, and corrected for its size", "program": "VASP 6.6.1, with our DFT code for the band gap and the permittivities, and pydefect 0.10.1 for the correction"}, "notes": ["An electron that might trap itself beside it wasn't sought.", "The remaining notes are on the crystal's structure and ground state.", "The gap in r²SCAN is typically 20 to 30% too narrow, by our tests."], "caution": "Some of these results are doubtful; see the notes after them.", "values": {"stable_charges": null, "transition_levels": null}, "structure": {"cell": {"a": 7.397, "b": 6.651, "c": 7.934, "beta": 117.83}, "sites": [["Zn", "2a", 0, 0, 0], ["Zn", "2e", 0.1662, 0.25, 0.7778], ["Zn", "2e", 0.3743, 0.25, 0.2572], ["S", "2e", 0.5556, 0.25, 0.7143], ["S", "2e", 0.8489, 0.25, 0.3], ["O", "2e", 0.1301, 0.25, 0.008], ["O", "2e", 0.3983, 0.25, 0.5135], ["O", "2e", 0.4529, 0.25, 0.8351], ["O", "2e", 0.6333, 0.25, 0.2556], ["O", "2e", 0.9775, 0.25, 0.506], ["O", "4f", 0.1085, 0.5698, 0.7869], ["O", "4f", 0.3108, 0.5703, 0.2422]], "relaxed_in": "r²SCAN", "starting_structure": "a measured one from the Crystallography Open Database"}, "ground_state": {"method": "r²SCAN", "program": "our DFT code", "energy_above_hull_meV_per_atom": 6, "magnetic_order": "none"}, "notes_on_the_results": {"notes": ["Charges from +2 to −2 were calculated, in a supercell of 84 atoms whose images lie 9.9 Å apart. There, at one mean-value k-point, away from Γ, VASP relaxed 17 defect structures with PBEsol, and then, with r²SCAN, the best at each charge that the defect held. A relaxation stops, often at its first step in the second functional, once it is predicted to gain under 4 meV more in the first or 8 meV in the second, and that gain is counted. One that runs out of steps may have up to 50 meV left. The size correction (after Kumagai and Oba) uses a static permittivity of 7.2 to 14.0 by axis. Of three sites it is on the one that is lowest at a charge of 0, by 0.00 and 0.12 eV in PBEsol. Its other charges were started only there, and on another site its levels may differ.", "VASP then ran HSE06 on two of the defect's structures and on the perfect cell, with the atoms held. Those are the states that were stable in r²SCAN or might become so, and the hybrid hasn't tested any other charge. The valence-band top is the perfect cell's highest level, moved by r²SCAN's step from its k-point to the true top, and the gap of 5.6 eV is HSE06's by our DFT code.", "Its levels in HSE06 aren't settled, since the study in r²SCAN, with self-interaction taken out, traps a hole on it, and the hybrid binds it less than that study does, and by under 0.6 eV if at all, on a structure from that study.", "Counting from the valence-band top, the study from r²SCAN's energies, in the same gap, has (+1/0) at 0.60 eV. That study's energy at a charge of +1 isn't plain r²SCAN's, whose self-interaction tends to spread a carrier. The trapped hole's energy is taken from its orbital, as calculated in the same structure without that carrier. Not all of that study's levels are settled.", "These further numbers aren't settled. By HSE06's own states, at +1 and 0, (+1/0) lies 0.28 eV inside the valence band, and the charge is 0 throughout the gap."], "on_the_method": {"known_error": "This sort of defect wasn't checked systematically, but donors' levels deeper than 0.1 eV were 0.3 eV from measured ones on average, and anion vacancies' 0.5 eV."}}, "run_times": {"this_property": ["Our DFT code, r²SCAN single point (28 atoms, 36 k-points): 11 s on 4 vCPUs (AMD EPYC).", "Our DFT code, HSE06 single point (28 atoms, 20 k-points): 59 s on 16 vCPUs (AMD EPYC).", "Our DFT code, r²SCAN single point with band energies (28 atoms, 64 k-points, bands at 4 k-points): 9 s on 16 vCPUs (AMD EPYC).", "Our DFT code, r²SCAN DFPT Γ-point phonons, permittivity and Born charges with their ground state (28 atoms, 36 k-points, further k-points of its own for the field's response): 91 s on 16 vCPUs (AMD EPYC).", "pydefect, finite-size charge corrections, 19 runs: 2 to 7 s each on 4 vCPUs (AMD EPYC), summing to 54 s.", "Its runs, timed or not, include those on the perfect crystal, and the semilocal search for the defect's structures."]}}